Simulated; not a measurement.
{"formula": "Hf4GaAsN2", "space_group": "P-6m2", "property": "electric field gradients and quadrupole couplings", "method": {"name": "r²SCAN", "program": "dft", "known_error": "In our tests on 74 crystals, 83 quadrupole couplings of various elements lay typically 10% from the measured ones, and within 25% four times in five, though small ones can be far off."}, "notes": ["The gradients are for atoms at rest. Vzz is the tensor's principal value of largest size. A coupling is the size of eQVzz/h, for the isotope's tabulated quadrupole moment Q (Stone, IAEA, INDC(NDS)-0833, 2021). A site's number counts its element's sites in the structure's order.", "Spin–orbit coupling is left out, which can move the gradients at and beside Hf. In our tests it moved some heavy elements' by next to nothing, and Bi's in Bi₂Se₃ by over half."], "caution": "Some of these results are doubtful; see the notes after them.", "values": {"sites": {"Hf1": {"Vzz_1e21_V_per_m2": -0.99, "asymmetry": 0.0, "isotope": "177Hf", "quadrupole_coupling_size_MHz": 80.6, "highest_NQR_line_MHz": 17.3}, "Hf2": {"Vzz_1e21_V_per_m2": 4.77, "asymmetry": 0.0, "isotope": "177Hf", "quadrupole_coupling_size_MHz": 389, "highest_NQR_line_MHz": 83.4}, "Ga": {"Vzz_1e21_V_per_m2": -15.4, "asymmetry": 0.0, "isotope": "69Ga", "quadrupole_coupling_size_MHz": 63.7, "highest_NQR_line_MHz": 31.8}, "As": {"Vzz_1e21_V_per_m2": 2.33, "asymmetry": 0.0, "Vzz_axis": "along c", "isotope": "75As", "quadrupole_coupling_size_MHz": 17.5, "highest_NQR_line_MHz": 8.76}, "N": {"Vzz_1e21_V_per_m2": -0.33, "asymmetry": 0.0, "isotope": "14N", "quadrupole_coupling_size_MHz": 0.161, "highest_NQR_line_MHz": 0.121}}}, "structure": {"cell": {"a": 3.31, "c": 12.933}, "sites": [["Hf", "2g", 0, 0, 0.3553], ["Hf", "2h", "1/3", "2/3", 0.1661], ["Ga", "1a", 0, 0, 0], ["As", "1d", "1/3", "2/3", 0.5], ["N", "2i", "2/3", "1/3", 0.2592]], "relaxed_in": "r²SCAN", "starting_structure": "a calculated one from the Open Quantum Materials Database"}, "ground_state": {"method": "r²SCAN", "program": "dft", "energy_above_hull_meV_per_atom": 112, "magnetic_order": "none"}, "notes_on_the_results": {"notes": ["By Löwdin's projections, As's p orbital along the axis of Vzz holds 1.30 electrons, and the two across it 1.26 each on average. These counts move charge from anions to cations, so they compare only between sites with like neighbours, and to about 0.03 electron. In our tests an imbalance of under 0.2 electron followed the gradient poorly.", "At Hf1, Hf2, Ga and N, a coarser mesh of k-points may change the gradient by up to a quarter, or by 0.04 × 10²¹ V/m² where it is small."]}, "run_times": {"this_property": ["r²SCAN single point with electric field gradients (8 atoms, 4,375 k-points): 30 s on 16 vCPUs (AMD EPYC).", "r²SCAN single point with electric field gradients (8 atoms, 1,805 k-points): 45 s on 4 vCPUs (AMD EPYC).", "r²SCAN single point (8 atoms, 900 k-points): 36 s on 4 vCPUs (AMD EPYC).", "Together these used 13 vCPU-minutes."]}}